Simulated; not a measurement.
{"formula": "La4CeTh3N8", "space_group": "R-3m", "property": "orbital make-up of the electronic states", "method": {"name": "r²SCAN, with Löwdin's projections of the states", "program": "our DFT code", "known_error": "In our tests on 61 crystals, our DFT code and VASP agreed within 0.05 eV on a centre and 1 point on a share nine times in ten, but another choice of orbitals often changes a share by 10 to 60% of itself, and typically moves a centre by 0.1 eV, or by 0.3 for an early metal's d and 0.7 for a metal's p."}, "notes": ["Our DFT code projects the states on free atoms' orbitals, made orthogonal by Löwdin's method, and our own script averages over energy, so counts and shares are approximate.", "A shell's centre is the mean energy of the middle 80% of its filled states, over all its element's atoms, and its marks are the means around their 10% and 90% points. Its count includes its share of the bonds, so a formally empty shell has one too.", "What a shell has below the lowest energy that is counted, as in the 2s bands of N, O and F, is left out, so its count can be short.", "Energies are from the Fermi level, and states are counted down to −12 eV. A shell may have gaps between its marks, so its centre is a mean and needn't be a level. Weight in a distant band can pull a mark far out, and the centre too.", "Densities of states are of both spins, and are converged to about 5%, except beside narrow peaks and in dips. Those at the Fermi level are averaged over about 0.1 eV, so beside a steep edge they take in its tail.", "The rest of the states lies in shells that aren't named, such as most elements' outer s, or in no orbital, as between the atoms. Most metals' empty p shells aren't projected on, so their neighbours' counts and shares take in part of that weight.", "The d shells of La, Ce and Th are wide enough to take in part of the neighbours' states, so their weight in the filled states and at the Fermi level can be too high.", "The f shell of La is empty in the free atom, so its count is mixed in from other states, and its weight in the filled states and at the Fermi level depends much on the projection.", "The f shell of Th is empty in the free atom, so its count is mixed in from other states, and its weight in the filled states and at the Fermi level depends much on the projection.", "These states are calculated without spin–orbit coupling, which would split Ce 4f, Th 5f and Th 6d.", "The remaining notes are on the crystal's structure and ground state.", "r²SCAN leaves the 4f electron of trivalent Ce at the Fermi level, which can make an insulator a metal. A partly filled 4f shell has several states in r²SCAN, and a calculation can end in one that is up to 0.1 eV per atom above the lowest.", "r²SCAN can give a metal moments that are too large, or that the real one lacks, and can choose the wrong order."], "values": {"filled_shells": {"La 5d": {"electrons_per_atom": 1.5, "centre_eV": -2.49, "lower_mark_eV": -4.1, "upper_mark_eV": -0.3}, "La 4f": {"electrons_per_atom": 0.2, "centre_eV": -2.46, "lower_mark_eV": -3.8, "upper_mark_eV": -0.4}, "Ce 5d": {"electrons_per_atom": 1.6, "centre_eV": -2.84, "lower_mark_eV": -4.1, "upper_mark_eV": -0.7}, "Ce 4f": {"electrons_per_atom": 1.0, "centre_eV": -0.76, "lower_mark_eV": -2.9, "upper_mark_eV": -0.1}, "Th 6d": {"electrons_per_atom": 1.8, "centre_eV": -3.09, "lower_mark_eV": -4.2, "upper_mark_eV": -1.0}, "Th 5f": {"electrons_per_atom": 0.6, "centre_eV": -2.55, "lower_mark_eV": -3.8, "upper_mark_eV": -0.8}, "N 2p": {"electrons_per_atom": 3.9, "centre_eV": -2.94, "lower_mark_eV": -4.0, "upper_mark_eV": -1.9}}, "states_at_the_fermi_level_per_eV_per_atom": 0.4, "mean_states_per_eV_per_atom_in_ranges_from_the_fermi_level": {"−1.5 to 0 eV": 0.18, "−0.3 to 0 eV": 0.36, "0 to 0.3 eV": 0.38, "0 to 1.5 eV": 0.75}, "shares_at_the_fermi_level_percent": {"La 5d": 36, "Ce 4f": 26, "Th 6d": 13, "Th 5f": 7, "N 2p": 6, "Ce 5d": 5, "La 4f": 4, "the rest": 1}, "states_at_the_fermi_level_per_eV_per_atom_of_its_element": {"La 5d": 0.58, "La 4f": 0.072, "Ce 5d": 0.35, "Ce 4f": 1.69, "Th 6d": 0.28, "Th 5f": 0.16, "N 2p": 0.051}}, "structure": {"cell": {"a": 7.379, "c": 18.148}, "sites": [["La", "3a", 0, 0, 0], ["La", "9e", 0.5, 0, 0], ["Ce", "3b", 0, 0, 0.5], ["Th", "9d", 0.5, 0, 0.5], ["N", "6c", 0, 0, 0.2423], ["N", "18h", 0.1644, 0.8356, 0.0903]], "relaxed_in": "r²SCAN", "starting_structure": "a calculated one from the Alexandria database"}, "ground_state": {"method": "r²SCAN", "program": "our DFT code", "energy_above_hull_meV_per_atom": 0, "magnetic_order": "antiferromagnetic"}, "notes_on_the_results": {"notes": ["Within 1.5 eV of the Fermi level the density of states, per eV and atom and averaged over about 0.1 eV, is highest (1.79) at +1.45 eV. Within 1.5 eV of the Fermi level it is lowest (0.064) at −1.20 eV."]}, "run_times": {"this_property": ["Our DFT code, r²SCAN single point with density of states (32 atoms, 6×6×6 k-mesh, 11×11×11 k-mesh for the density of states, spin-polarised): 4.5 min on 16 vCPUs (Intel Xeon)."]}}